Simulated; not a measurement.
{"title": "Selective deposition: binding and first reactions of MoOCl₄ [tetrachlorooxomolybdenum] on Cu₂O(100) with 5.6 bridging OH per nm² (a model of copper's native oxide)", "notation": "A star marks what is bound to the surface.", "series": [{"series": "Selective deposition: MoOCl₄ [tetrachlorooxomolybdenum] on each surface", "what_changes": "the surface"}, {"series": "Selective deposition: each precursor on Cu₂O(100) with 5.6 bridging OH per nm² (a model of copper's native oxide)", "what_changes": "the precursor"}], "method": {"slab": "The slab was cut from the bulk crystal, with 4 planes of Cu, and an H on each outer O of both sides, so that every Cu is Cu(I) with two bonds. The whole slab was relaxed, and its lower half then held. Three anneals of 1.5 ps from 550 K in r²SCAN+rVV10 found no lower form. For this record DFT relaxed all but the 56 held atoms of the slab's 120 (Cu₆₄H₁₆O₄₀), in a periodic cell of 11.96 by 11.96 Å at 90° (1.43 nm²) that is 27.5 Å high.", "dft": "Plane-wave PAW DFT, with a cutoff of 540 eV (around which the plane waves fade out), the Γ point alone, Gaussian smearing of 0.01 eV and a dipole correction. Each gas is one molecule in a box, at the same cutoff. Structures were converged on r²SCAN+rVV10's own forces, to 0.03 eV/Å unless a doubt says otherwise, by our optimiser, in which a learned potential only chooses the next point. Each energy is then a single point with a search for lower electronic states, magnetic ones included. The values in HSE06-D3(BJ), optB88-vdW and rev-vdW-DF2 are such single points on r²SCAN+rVV10's structures, and not those methods' own minima or saddles. ωB97M-V was run only where r²SCAN+rVV10 gives the slab a gap of over 1.2 eV in all the states concerned.", "search_for_poses": "Poses of the whole molecule were proposed by the learned potential PET-MAD-S 1.6.0 and another learned potential, from 208 starts and by brief heating. DFT relaxed 6 of the lowest. The bound state is the lowest that stayed whole, of those and of the reactions' own starts, and a lower one may exist.", "search_for_reactions": "The sorts of reaction were chosen by rule, from the molecule's groups and the face's sites. Each was searched with the potential PET-MAD (PET-MAD-S 1.6, learned from r²SCAN without spin), with D3(BJ) added, from many docked starts at a few sites of each kind and from the lowest poses, by climbing from half-made bonds and by driving them. A second search with a learned potential proposed further paths. DFT followed the likeliest paths of the likeliest sorts, going by their tops and by how firmly their products are held. A product is its own path's, and a lower one may lie at another site. A saddle has a negative curvature in DFT, and was followed down on both sides. No barrier was searched for between the gas, the bound state and a path's own start. A lower path, or another reaction altogether, may exist.", "warnings": "The optimiser's points go through the program's interface for dynamics, which can warn of a trajectory's energy whenever the search jumps to an unrelated structure. A real change of electronic state at a given structure shows against its single point, and is then listed as a doubt.", "states": "All of these are r²SCAN+rVV10's, unless a key names another method. An atom's number is its place in the cell, and a bonded neighbour is any atom within about 1.3 times the sum of the covalent radii, which at a saddle can be a mere contact. Energies count from the surface before the step, with any arriving gas far away. An imaginary wavenumber is from DFT's curvature along a direction that the optimiser's model gave, so its size is a lower limit. Atoms' moments are Hirshfeld's. A slab's gap and edges are those of the whole thin slab at its k-points, surface states and underside included, so they aren't the material's own. Where a molecule has no bound empty level, its LUMO is a state of its box. The dipole is the whole cell's, and is positive where its positive end is on top. Lists of vibrations hold the other atoms still, and so can give a smaller imaginary one. Positions are those of the molecule and the atoms that hold it, with the vacuum along +z."}, "known_errors": ["This method's transition states missed our check against measurements: r²SCAN+rVV10 put 18 of 19, mostly of small molecules on silicon and metals, lower against the gas than experiments do, and was off by 0.38 eV on average (76% of their mean size, or 3.7 decades in a rate at 250 °C), and rev-vdW-DF2 by 0.30 eV (59%). A second check judged r²SCAN+rVV10's mean errors by pass marks that we fixed beforehand. Its measurements are mostly of small molecules, and its desorptions mostly of weakly bound ones, near 200 K. The 55 free-energy barriers to desorption from metals were 22% off, mostly too high, which passes, but is no better than guessing one value for all (rev-vdW-DF2 was 30% off, mostly too low, and misses). Without Au and Ag r²SCAN+rVV10's error is 32%, which would miss. The 31 on bare oxides and graphite were 18% off, which passes (rev-vdW-DF2 was 29% off, and misses). The 20 prefactors of desorption were 1.5 decades off, mostly too high, which only just passes, but is no better than guessing one value for all. The 16 free-energy barriers to a first reaction on metals were 26% off, mostly too low, which misses (rev-vdW-DF2 was 26% off, mostly too low, and misses). The 14 free-energy barriers to a layer's decomposition on metals were 51% off, mostly too high, which misses, and is no better than guessing one value for all (rev-vdW-DF2 was 50% off, and misses). The worst was four times too high, in a perfect layer that left its fragments no free site, and 3 more layers gave no value. The 10 chances that a precursor reacts at a collision were 4.2 decades off, too high in 8, which misses, and is no better than guessing one value for all (rev-vdW-DF2 was 4.0 decades off, too high in 8, and misses). About half of those references are our estimates from the dose that saturates a face, whereas the calculation is for its best site. The 12 chances that H₂ or CH₄ reacts at a collision with a metal were 1.6 decades off, too high in 12, which passes (rev-vdW-DF2 was 1.0 decades off, too high in 10, and passes). The 43 full layers' densities were 27% off, which misses. On metals the outcome was right for 42 of 43 molecules that react on heating, and 18 of 27 that leave whole, which misses. Another 5 of its slowest cases hadn't ended. No rate was checked for a precursor of Mo, Ru or Hf, on a native oxide, or for any precursor on a layer.", "In r²SCAN+rVV10, 39 bound states moved by 0.02 eV on average (1% of the binding), and by 0.2 eV at most. The tops of 34 fastest reactions moved by 0.11 eV (11% of the barrier): four were lower by 0.1 to 0.5 eV, and three were higher, the worst by 0.8 and 1.2 eV. Once a slower reaction's top fell by 0.5 eV, which made it the fastest. Both searches share their potentials and their rules for sites, so they can miss the same path.", "Outside the rates, energies are electronic ones, extrapolated to no smearing, with no zero-point, thermal or entropy terms and no spin–orbit coupling. They hold for this slab and coverage, and the slab's size wasn't varied for this case.", "The face is one ideal slab, without steps, defects or impurities other than any that its description names, and it carries one such molecule in each cell.", "These are calculated steps on ideal slabs, and no forecast of whether or where a film grows, even where the methods agree. A rule that we built on such steps called 22 of 50 published cases of selective deposition rightly (44%), where always saying “no selectivity” gets 25."], "doubts": ["A real native oxide is disordered, can have Cu(II) at its top, and has the metal beneath it. This slab has none of those, and no Cu that lacks a bond."], "binding": {"value": {"quantity": "adsorption energy, which is negative where it binds. With its sign turned it's the barrier to desorption, if none lies in the way of adsorption", "eV": {"r²SCAN+rVV10": -2.82, "HSE06-D3(BJ)": -2.78, "optB88-vdW": -2.34, "rev-vdW-DF2": -2.07}, "agreement": "The slab's 4 methods with dispersion agree on the sign, and span 0.75 eV, or 27% of r²SCAN+rVV10's value."}, "relaxed_poses_above_the_lowest_in_r²SCAN+rVV10_eV": "0.00, 0.00, 0.09, 0.17, 0.47, 0.51 (it reacted). These are the relaxations' own energies, before any search for a lower magnetic state.", "held_by": "1 bond between its Mo and the face's O and 5 hydrogen bonds between its Cl and the face's H", "shortest_distances_Å": {"its Mo to the face's O": 2.37, "its Cl to the face's H": 2.27}, "its_most_stretched_bond": "Mo–Cl, by 6%", "states": {"the surface alone": {"bonded_neighbours_Å": {"Cu81": "O74 1.84, O97 1.85", "O102": "H118 0.97, Cu86 1.85, Cu94 1.85"}, "bader_charges_e": {"Cu81": 0.59, "O102": -1.16}, "gap_eV": {"r²SCAN+rVV10": 1.15, "HSE06-D3(BJ)": 2.39}, "band_edges_from_the_vacuum_eV": {"r²SCAN+rVV10": {"highest_filled": -4.15, "lowest_empty": -3.0}, "HSE06-D3(BJ)": {"highest_filled": -4.9, "lowest_empty": -2.5}}, "dipole_e_Å": 0.01}, "the free molecule": {"bonded_neighbours_Å": {"Mo121": "O122 1.65, Cl126 2.29, Cl123 2.29, Cl125 2.29, Cl124 2.29", "Cl124": "Mo121 2.29"}, "bader_charges_e": {"Mo121": 2.39, "Cl124": -0.44}, "homo_lumo_gap_eV": {"r²SCAN+rVV10": 1.66, "HSE06-D3(BJ)": 2.49}}, "the bound molecule": {"bonded_neighbours_Å": {"Cu81": "O97 1.84, O74 1.84", "O102": "H118 0.98, Cu94 1.86, Cu86 1.86, Mo121 2.37", "Mo121": "O122 1.65, O102 2.37, Cl124 2.36, Cl125 2.41, Cl126 2.42, Cl123 2.42", "Cl124": "Mo121 2.36"}, "bader_charges_e": {"Cu81": 0.66, "O102": -1.21, "Mo121": 2.25, "Cl124": -0.57, "sum over the atoms from the gas": -0.87}, "moments_muB": {"cell": 0.0, "Mo121": -0.84}, "gap_eV": {"r²SCAN+rVV10": 0.1, "HSE06-D3(BJ)": 0.42}, "dipole_e_Å": -1.04}}, "vibrations": {"method": "r²SCAN+rVV10, harmonic, with imaginary wavenumbers written as negative", "moving_atoms": "HCl4MoO2", "zero_point_energy_less_the_reactants_eV": 0.01, "wavenumbers_per_cm": [3488, 1049, 871, 828, 536, 457, 333, 310, 298, 296, 254, 217, 212, 167, 164, 146, 143, 116, 80, 79, 67, 55, 39, 33]}, "positions_Å": "O74 14.93 8.97 12.94; Cu81 14.89 7.40 13.92; Cu86 11.87 10.51 13.70; Cu94 11.87 7.43 13.70; O97 14.92 5.94 15.04; O102 11.54 8.97 14.70; H118 10.57 8.97 14.81; Mo121 11.95 8.97 17.03; O122 12.13 8.97 18.67; Cl123 11.90 6.59 16.58; Cl124 14.19 8.97 16.27; Cl125 9.55 8.97 16.85; Cl126 11.90 11.35 16.59"}, "notes_on_the_binding": ["HSE06-D3(BJ)'s values are less sure, since the program warned of the bound molecule (gap may close)."], "reactions": [{"sort": "exchange of its Cl with the face's O–H", "equation": "O–H* + MoOCl₄ → O–MoOCl₃* + HCl", "reacting_bonds": {"where_the_path's_search_began": "at an OH bonded to two Cu, with that group's own hydrogen", "bonds_to_form": ["H118–Cl125", "Mo121–O102"], "bonds_to_break": ["O102–H118"], "bonds_free_to_break_or_stay": ["Mo121–Cl125"]}, "outcome": "Two saddles were found on the path.", "doubts": ["Some of these results are doubtful; see the notes after them."], "values": [{"quantity": "barrier, from the bound molecule to the highest saddle", "eV": {"r²SCAN+rVV10": 0.61, "HSE06-D3(BJ)": 0.72, "optB88-vdW": 0.65, "rev-vdW-DF2": 0.63}, "agreement": "The slab's 4 methods with dispersion span 0.11 eV, or 18% of r²SCAN+rVV10's value."}, {"quantity": "energy of the highest saddle, from the reactants apart", "eV": {"r²SCAN+rVV10": -2.22, "HSE06-D3(BJ)": -2.06, "optB88-vdW": -1.68, "rev-vdW-DF2": -1.45}, "agreement": "The slab's 4 methods with dispersion agree on the sign, and span 0.77 eV, or 35% of r²SCAN+rVV10's value."}, {"quantity": "reaction energy with all the products on the surface, from the reactants apart", "eV": {"r²SCAN+rVV10": -2.27, "HSE06-D3(BJ)": -2.09, "optB88-vdW": -1.75, "rev-vdW-DF2": -1.5}, "agreement": "The slab's 4 methods with dispersion agree on the sign, and span 0.77 eV, or 34% of r²SCAN+rVV10's value."}, {"quantity": "reaction energy with the by-product in the gas, from the reactants apart", "eV": {"r²SCAN+rVV10": -1.97, "HSE06-D3(BJ)": -1.87, "optB88-vdW": -1.56, "rev-vdW-DF2": -1.37}, "agreement": "The slab's 4 methods with dispersion agree on the sign, and span 0.60 eV, or 30% of r²SCAN+rVV10's value."}, {"quantity": "desorption energy of the by-product, which includes the surface's relaxation afterwards, with no barrier searched for", "eV": {"r²SCAN+rVV10": 0.3, "HSE06-D3(BJ)": 0.22, "optB88-vdW": 0.19, "rev-vdW-DF2": 0.13}, "agreement": "The slab's 4 methods with dispersion agree on the sign, and span 0.17 eV, or 57% of r²SCAN+rVV10's value."}], "notes": ["HSE06-D3(BJ)'s values are less sure, since the program warned of the path's start, saddle 1, saddle 2, the path's end and the surface after the step (gap may close)."], "states": [{"state": "the path's start", "is": "a minimum", "energy_eV": -2.83, "lengths_Å": {"H118–Cl125": 2.25, "Mo121–O102": 2.39, "O102–H118": 0.98, "Mo121–Cl125": 2.38}, "bonded_neighbours_Å": {"O102": "H118 0.98, Cu94 1.86, Cu86 1.86, Mo121 2.39", "H118": "O102 0.98", "Mo121": "O122 1.65, O102 2.39, Cl125 2.38, Cl124 2.39, Cl123 2.42, Cl126 2.42", "Cl125": "Mo121 2.38"}, "bader_charges_e": {"O102": -1.21, "H118": 0.58, "Mo121": 2.25, "Cl125": -0.57, "sum over the atoms from the gas": -0.87}, "moments_muB": {"cell": -2.0, "Mo121": -0.83}, "gap_eV": {"r²SCAN+rVV10": 0.1, "HSE06-D3(BJ)": 0.43}, "dipole_e_Å": -1.04}, {"state": "saddle 1", "is": "a saddle", "energy_eV": -2.22, "lengths_Å": {"H118–Cl125": 1.75, "Mo121–O102": 2.1, "O102–H118": 1.05, "Mo121–Cl125": 3.36}, "angles_deg": {"O102–H118–Cl125": 163, "Mo121–Cl125–H118": 45, "H118–O102–Mo121": 96, "Cl125–Mo121–O102": 55}, "imaginary_wavenumber_per_cm": 56, "bonded_neighbours_Å": {"O102": "H118 1.05, Cu94 1.88, Cu86 1.88, Mo121 2.10", "H118": "O102 1.05", "Mo121": "O122 1.64, O102 2.10, Cl124 2.30, Cl123 2.40, Cl126 2.40", "Cl125": "none"}, "bader_charges_e": {"O102": -1.23, "H118": 0.59, "Mo121": 2.25, "Cl125": -0.68}, "moments_muB": {"cell": 0.0, "Mo121": -0.84}, "gap_eV": {"r²SCAN+rVV10": 0.11, "HSE06-D3(BJ)": 0.43}, "dipole_e_Å": -0.86}, {"state": "intermediate 1", "is": "a minimum", "energy_eV": -2.26, "lengths_Å": {"H118–Cl125": 1.68, "Mo121–O102": 2.04, "O102–H118": 1.09, "Mo121–Cl125": 3.83}, "other_bonds_since_the_reactants": "Cu85–Cl125 formed"}, {"state": "saddle 2", "is": "a saddle", "energy_eV": -2.25, "lengths_Å": {"H118–Cl125": 1.47, "Mo121–O102": 1.99, "O102–H118": 1.29, "Mo121–Cl125": 3.8}, "angles_deg": {"O102–H118–Cl125": 180, "Mo121–Cl125–H118": 31, "H118–O102–Mo121": 105, "Cl125–Mo121–O102": 45}, "imaginary_wavenumber_per_cm": 169, "bonded_neighbours_Å": {"O102": "Cu94 1.89, Cu86 1.89, Mo121 1.99", "H118": "Cl125 1.47", "Mo121": "O122 1.65, O102 1.99, Cl124 2.33, Cl126 2.41, Cl123 2.41", "Cl125": "H118 1.47"}, "bader_charges_e": {"O102": -1.16, "H118": 0.5, "Mo121": 2.26, "Cl125": -0.57}, "moments_muB": {"cell": 0.0, "Mo121": -0.82}, "gap_eV": {"r²SCAN+rVV10": 0.11, "HSE06-D3(BJ)": 0.45}, "dipole_e_Å": -0.84}, {"state": "the path's end", "is": "a minimum", "energy_eV": -2.27, "lengths_Å": {"H118–Cl125": 1.34, "Mo121–O102": 1.95, "O102–H118": 1.59, "Mo121–Cl125": 3.85}, "bonded_neighbours_Å": {"O102": "Cu86 1.87, Cu94 1.87, Mo121 1.95", "H118": "Cl125 1.34", "Mo121": "O122 1.65, O102 1.95, Cl124 2.34, Cl126 2.42, Cl123 2.42", "Cl125": "H118 1.34"}, "bader_charges_e": {"O102": -1.15, "H118": 0.4, "Mo121": 2.26, "Cl125": -0.45}, "moments_muB": {"cell": 0.0, "Mo121": -0.82}, "gap_eV": {"r²SCAN+rVV10": 0.11, "HSE06-D3(BJ)": 0.44}, "dipole_e_Å": -0.88}, {"state": "the surface after the step", "is": "a minimum", "lengths_Å": {"Mo121–O102": 1.9}, "bonded_neighbours_Å": {"O102": "Cu94 1.85, Cu86 1.85, Mo121 1.90", "Mo121": "O122 1.66, O102 1.90, Cl124 2.34, Cl123 2.45, Cl126 2.45"}, "bader_charges_e": {"O102": -1.12, "Mo121": 2.27}, "moments_muB": {"cell": 0.0, "Mo121": -0.82}, "gap_eV": {"r²SCAN+rVV10": 0.1, "HSE06-D3(BJ)": 0.43}, "band_edges_from_the_vacuum_eV": {"r²SCAN+rVV10": {"highest_filled": -5.34, "lowest_empty": -5.23}, "HSE06-D3(BJ)": {"highest_filled": -6.03, "lowest_empty": -5.6}}, "dipole_e_Å": -0.93}, {"state": "the leaving gas", "is": "a molecule of HCl", "lengths_Å": {"H118–Cl125": 1.28}, "bonded_neighbours_Å": {"H118": "Cl125 1.28", "Cl125": "H118 1.28"}, "bader_charges_e": {"H118": 0.29, "Cl125": -0.29}, "homo_lumo_gap_eV": {"r²SCAN+rVV10": 7.77, "HSE06-D3(BJ)": 8.29}}], "vibrations_at_its_top": {"method": "r²SCAN+rVV10, harmonic, with imaginary wavenumbers written as negative", "moving_atoms": "HCl4MoO2", "zero_point_energy_less_the_reactants_eV": -0.04, "wavenumbers_per_cm": [2231, 1125, 1054, 975, 503, 501, 452, 374, 314, 280, 245, 222, 155, 151, 147, 133, 98, 98, 80, 71, 59, 50, 31, -38]}, "positions_Å": {"saddle 1": "Cu86 -0.08 10.44 13.78; Cu94 -0.07 7.49 13.78; O102 -0.29 8.96 14.94; H118 -1.29 8.96 15.25; Mo121 0.55 8.97 16.86; O122 -0.08 8.96 18.38; Cl123 0.55 6.59 16.51; Cl124 2.85 8.97 16.96; Cl125 -2.74 8.95 16.23; Cl126 0.53 11.34 16.51", "the surface after the step": "Cu86 -0.27 10.39 13.80; Cu94 -0.27 7.55 13.80; O102 -0.63 8.97 14.94; Mo121 0.31 8.97 16.60; O122 -0.60 8.97 17.99; Cl123 0.37 6.53 16.38; Cl124 2.64 8.97 16.76; Cl126 0.37 11.41 16.38"}, "notes_on_the_results": {"doubts": ["The total spin changes between the reactants apart and the path's start. The crossing between the spin states wasn't calculated, and may lie higher or slow the step.", "The total spin changes between the path's start and saddle 1. The crossing between the spin states wasn't calculated, and may lie higher or slow the step."]}}, {"sort": "scission of its Mo–Cl bond", "equation": "MoOCl₄ → MoOCl₃* + Cl*", "reacting_bonds": {"where_the_path's_search_began": "with the molecule's Mo brought to an OH bonded to two Cu, and its Cl to a Cu atom bonded to two O, across the bond between those", "bonds_to_form": ["Mo121–O102", "Cl123–Cu94"], "bonds_to_break": ["Mo121–Cl123"], "bonds_free_to_break_or_stay": ["O102–Cu94"]}, "outcome": "One saddle was found on the path.", "doubts": ["Some of these results are doubtful; see the notes after them."], "values": [{"quantity": "barrier, from the bound molecule to the highest saddle", "eV": {"r²SCAN+rVV10": 0.55, "HSE06-D3(BJ)": 0.62, "optB88-vdW": 0.57, "rev-vdW-DF2": 0.54}, "agreement": "The slab's 4 methods with dispersion span 0.08 eV, or 15% of r²SCAN+rVV10's value."}, {"quantity": "energy of the highest saddle, from the reactants apart", "eV": {"r²SCAN+rVV10": -2.28, "HSE06-D3(BJ)": -2.15, "optB88-vdW": -1.77, "rev-vdW-DF2": -1.54}, "agreement": "The slab's 4 methods with dispersion agree on the sign, and span 0.74 eV, or 32% of r²SCAN+rVV10's value."}, {"quantity": "reaction energy with all the products on the surface, from the reactants apart", "eV": {"r²SCAN+rVV10": -2.33, "HSE06-D3(BJ)": -2.25, "optB88-vdW": -1.77, "rev-vdW-DF2": -1.55}, "agreement": "The slab's 4 methods with dispersion agree on the sign, and span 0.78 eV, or 33% of r²SCAN+rVV10's value."}], "notes": ["In the potential, 2 of the 29 paths that were found reached the product with no saddle.", "HSE06-D3(BJ)'s values are less sure, since the program warned of the path's start and the saddle (gap may close)."], "states": [{"state": "the saddle", "is": "a saddle", "energy_eV": -2.28, "lengths_Å": {"Mo121–O102": 2.13, "Cl123–Cu94": 2.51, "Mo121–Cl123": 3.43, "O102–Cu94": 1.94}, "angles_deg": {"Cl123–Mo121–O102": 62, "Cu94–O102–Mo121": 128, "Mo121–Cl123–Cu94": 74, "O102–Cu94–Cl123": 86}, "imaginary_wavenumber_per_cm": 52, "bonded_neighbours_Å": {"Cu94": "O73 1.87, O102 1.94, Cl123 2.51", "O102": "H118 0.98, Cu86 1.89, Cu94 1.94, Mo121 2.13", "Mo121": "O122 1.65, O102 2.13, Cl126 2.31, Cl124 2.37, Cl125 2.37", "Cl123": "Cu94 2.51"}, "bader_charges_e": {"Cu94": 0.66, "O102": -1.21, "Mo121": 2.23, "Cl123": -0.72, "sum over the atoms from the gas": -0.9}, "moments_muB": {"cell": 0.0, "Mo121": -0.82}, "gap_eV": {"r²SCAN+rVV10": 0.12, "HSE06-D3(BJ)": 0.47}, "dipole_e_Å": -0.98}, {"state": "the path's end", "is": "a minimum", "energy_eV": -2.32, "lengths_Å": {"Mo121–O102": 2.09, "Cl123–Cu94": 2.51, "Mo121–Cl123": 4.04, "O102–Cu94": 1.97}, "bonded_neighbours_Å": {"Cu94": "O73 1.90, O102 1.97, Cl123 2.51", "O102": "H118 0.98, Cu86 1.93, Cu94 1.97, Mo121 2.09", "Mo121": "O122 1.65, O102 2.09, Cl126 2.32, Cl124 2.36, Cl125 2.36", "Cl123": "Cu94 2.51, Cu88 2.53"}, "bader_charges_e": {"Cu94": 0.65, "O102": -1.2, "Mo121": 2.22, "Cl123": -0.71, "sum over the atoms from the gas": -0.9}, "moments_muB": {"cell": 0.0, "Mo121": 0.8, "Cu88": -0.19}, "gap_eV": {"r²SCAN+rVV10": 0.13, "HSE06-D3(BJ)": 0.55}, "dipole_e_Å": -0.91, "other_bonds_since_the_reactants": "Cu88–Cl123 formed"}], "notes_on_the_results": {"doubts": ["The total spin changes between the reactants apart and the path's start. The crossing between the spin states wasn't calculated, and may lie higher or slow the step.", "The total spin changes between the path's start and the saddle. The crossing between the spin states wasn't calculated, and may lie higher or slow the step."]}}], "other_sorts_that_were_searched": [{"sort": "addition of the face's O–H to its oxo ligand", "equation": "O–H* + MoOCl₄ → O–MoCl₄(OH)*", "outcome": "The potential ranked it behind those above, so DFT didn't follow it."}], "rates": {"about": "Rates are by transition-state theory, from each named method's energies on r²SCAN+rVV10's structures, with a value for each temperature. The spread is the range of the methods' logarithms. rev-vdW-DF2 and optB88-vdW are close kin, so their agreement shows little. Gases are ideal, with their translation, rigid rotation, symmetry number and spin. Calculated vibrations are r²SCAN+rVV10's harmonic ones, of the whole molecule and of the surface's light atoms that it engages. A small imaginary one counts as real, and any under 50 cm⁻¹ is raised to that. Estimated vibrations come from a rule of ours, which turns a gas's rigid motions into soft vibrations and is fitted to calculated ones, so their prefactors are only typical ones. On 919 calculated states, most of them outside that fit, it misses the free energy's thermal part by 12% on average (about 13-fold in a rate at 280 °C), and by far more with bulky ligands, so it's shifted to match a like calculated state where there is one. Every site is taken to cover 0.2 nm², to match the calculated one, to ignore its neighbours and to trap each molecule that strikes it while it's empty. Desorption follows from that by detailed balance. “At once” marks a constant over kT/h, about 10¹³ s⁻¹, where this theory fails and no spread is given. A reaction's rate is how fast an unreacted site is converted for good, if that were its only reaction. A product can fall back until its by-product leaves, or until a further step uses it up, which is assumed to take a second. Only the time that a site spends unreacted is counted, so a rate can exceed that step's. The rate includes the wait for a molecule, so it can't exceed the collisions, and methods that all reach that limit may still differ on the barrier. Tunnelling, other conformers and a weakly bound molecule's free gliding are left out, so the spread isn't the whole error. These are single steps on an ideal face, and not rates of growth.", "celsius": [150, 250, 350, 450], "gas_pressure_Pa": 10, "log10_collisions_with_a_site_per_second": [4.2, 4.2, 4.1, 4.1], "the_whole_molecule": {"vibrations": "calculated", "entropy_of_adsorption_J_per_mol_K_at_250_C_and_1_bar": -175, "desorption": {"log10_prefactor_per_second_at_250_C": 17.1, "arrhenius_activation_energy_eV_at_250_C": {"r²SCAN+rVV10": 2.72, "rev-vdW-DF2": 1.97, "optB88-vdW": 2.23, "HSE06-D3(BJ)": 2.67}, "log10_rate_constant_per_second": {"r²SCAN+rVV10": [-15.3, -9.1, -4.9, -1.9], "rev-vdW-DF2": [-6.4, -1.9, 1.1, 3.3], "optB88-vdW": [-9.5, -4.4, -1.0, 1.5], "HSE06-D3(BJ)": [-14.8, -8.6, -4.5, -1.6], "spread": [8.9, 7.2, 6.0, 5.2]}}, "log10_share_of_sites_taken_if_it_did_not_react": {"r²SCAN+rVV10": [0.0, 0.0, 0.0, 0.0], "rev-vdW-DF2": [0.0, 0.0, 0.0, -0.1], "optB88-vdW": [0.0, 0.0, 0.0, 0.0], "HSE06-D3(BJ)": [0.0, 0.0, 0.0, 0.0], "spread": [0.0, 0.0, 0.0, 0.1]}}, "reactions": [{"equation": "O–H* + MoOCl₄ → O–MoOCl₃* + HCl", "vibrations": "calculated and estimated", "over_its_transition_state_from_the_bound_molecule": {"log10_prefactor_per_second_at_250_C": 12.5, "arrhenius_activation_energy_eV_at_250_C": {"r²SCAN+rVV10": 0.55, "rev-vdW-DF2": 0.57, "optB88-vdW": 0.6, "HSE06-D3(BJ)": 0.66}, "log10_rate_constant_per_second": {"r²SCAN+rVV10": [6.0, 7.2, 8.1, 8.7], "rev-vdW-DF2": [5.7, 7.0, 7.9, 8.5], "optB88-vdW": [5.4, 6.8, 7.7, 8.4], "HSE06-D3(BJ)": [4.6, 6.2, 7.2, 7.9], "spread": [1.4, 1.0, 0.9, 0.8]}}, "log10_reverse_rate_constant_per_second": {"r²SCAN+rVV10": [11.5, 11.8, 12.0, 12.1], "rev-vdW-DF2": [11.4, 11.7, 11.9, 12.1], "optB88-vdW": [11.3, 11.6, 11.9, 12.1], "HSE06-D3(BJ)": [11.7, 12.0, 12.2, 12.3], "spread": [0.4, 0.4, 0.3, 0.2]}, "desorption_of_its_by_product": {"log10_prefactor_per_second_at_250_C": 15.3, "arrhenius_activation_energy_eV_at_250_C": {"r²SCAN+rVV10": 0.27}, "log10_rate_constant_per_second": {"r²SCAN+rVV10": [12.0, 12.6, 13.0, "at once"], "rev-vdW-DF2": ["at once", "at once", "at once", "at once"], "optB88-vdW": ["at once", "at once", "at once", "at once"], "HSE06-D3(BJ)": [12.9, "at once", "at once", "at once"]}}, "log10_chance_that_a_colliding_molecule_reacts_before_it_leaves": {"r²SCAN+rVV10": [0.0, 0.0, 0.0, 0.0], "rev-vdW-DF2": [0.0, 0.0, 0.0, 0.0], "optB88-vdW": [0.0, 0.0, 0.0, 0.0], "HSE06-D3(BJ)": [0.0, 0.0, 0.0, 0.0], "spread": [0.0, 0.0, 0.0, 0.0]}, "log10_rate_per_site_per_second_if_it_were_the_only_reaction": {"r²SCAN+rVV10": [4.2, 4.2, 4.1, 4.1], "rev-vdW-DF2": [4.2, 4.2, 4.1, 4.1], "optB88-vdW": [4.2, 4.2, 4.1, 4.1], "HSE06-D3(BJ)": [4.1, 4.2, 4.1, 4.1], "spread": [0.1, 0.0, 0.0, 0.0]}}, {"equation": "MoOCl₄ → MoOCl₃* + Cl*", "note": "By r²SCAN+rVV10 at 150 °C its product mostly falls back, so its rate rests on the assumed further step, and would be higher if that is quicker.", "vibrations": "calculated", "over_its_transition_state_from_the_bound_molecule": {"log10_prefactor_per_second_at_250_C": 12.5, "log10_rate_constant_per_second": {"r²SCAN+rVV10": [5.9, 7.2, 8.0, 8.6], "rev-vdW-DF2": [6.0, 7.3, 8.1, 8.7], "optB88-vdW": [5.7, 7.0, 7.9, 8.5], "HSE06-D3(BJ)": [5.0, 6.4, 7.4, 8.1], "spread": [1.0, 0.9, 0.7, 0.6]}}, "log10_rate_per_site_per_second_if_it_were_the_only_reaction": {"r²SCAN+rVV10": [-5.8, -4.7, -3.9, -3.3], "rev-vdW-DF2": [-6.1, -4.9, -4.1, -3.5], "optB88-vdW": [-6.6, -5.3, -4.4, -3.8], "HSE06-D3(BJ)": [-6.1, -4.9, -4.1, -3.5], "spread": [0.8, 0.6, 0.5, 0.5]}}]}, "notes_on_the_results": {"doubts": ["In r²SCAN+rVV10 both the bound molecule and the face have gained spin, so an electron has probably moved between them, and the binding includes that."]}, "run_times": ["placing of the adsorbate's starts, by geometry alone: 2 s on 4 vCPUs (Intel Xeon).", "relaxations with a learned potential, and not DFT, 2 runs (126 atoms): 1 to 25 s each on one shared H100.", "anneals by molecular dynamics, and relaxations with a learned potential, and not DFT, 3 runs (124 to 126 atoms): 30 to 74 s each on one shared H100.", "search for poses with the learned potential PET-MAD-S 1.6.0 and D3 (126 atoms): 1,051 s on 16 vCPUs (Intel Xeon).", "r²SCAN+rVV10 relaxation, with the learned potential PET-MAD choosing the steps, 13 runs (120 to 126 atoms): 57 to 422 s each on 16 vCPUs (AMD EPYC, Intel Xeon).", "r²SCAN+rVV10 single point, with a search for lower electronic states, 24 runs (120 to 126 atoms): 100 to 754 s each on 16 vCPUs (AMD EPYC, Intel Xeon).", "r²SCAN+rVV10 relaxation of a molecule in the DFT code, with the learned potential PET-MAD choosing the steps, 2 runs (2 to 6 atoms): 19 to 42 s each on 8 vCPUs (AMD EPYC, Intel Xeon).", "r²SCAN+rVV10 single point of a molecule in the DFT code, with a search for lower electronic states, 2 runs (2 to 6 atoms): 23 to 36 s each on 8 vCPUs (AMD EPYC, Intel Xeon).", "search for the step's paths with the learned potential PET-MAD and D3(BJ), 3 runs (126 atoms): 2,366 to 2,939 s each on 32 vCPUs (AMD EPYC, Intel Xeon).", "first guesses at the step's saddles with the learned potential PET-MAD and D3(BJ), 3 runs (126 atoms): 288 to 378 s each on 16 vCPUs (AMD EPYC).", "searches for saddles and their ends with a learned potential, and not DFT, 9 runs (126 atoms): 12 to 258 s each on one shared H100.", "turning groups about their bonds, with no energies, 3 runs: 2 to 3 s each on 4 vCPUs (AMD EPYC, Intel Xeon).", "checks of the proposed structures with the learned potential PET-MAD and D3(BJ), 3 runs (126 atoms): 164 to 378 s each on 8 vCPUs (Intel Xeon).", "r²SCAN+rVV10 search for saddles and their ends in the DFT code, with the learned potential PET-MAD choosing the steps, 4 runs (126 atoms): 1,031 to 7,291 s each on 32 vCPUs (AMD EPYC, Intel Xeon).", "rev-vdW-DF2 single point of a molecule in the DFT code, with a search for lower electronic states, 2 runs (2 to 6 atoms): 23 to 56 s each on 8 vCPUs (Intel Xeon).", "optB88-vdW single point of a molecule in the DFT code, with a search for lower electronic states, 2 runs (2 to 6 atoms): 19 to 23 s each on 8 vCPUs (AMD EPYC, Intel Xeon).", "HSE06-D3(BJ) single point of a molecule in the DFT code, with a search for lower electronic states, 2 runs (2 to 6 atoms): 24 to 29 s each on 8 vCPUs (AMD EPYC, Intel Xeon).", "rev-vdW-DF2 single point, with a search for lower electronic states, 2 runs (120 to 126 atoms): 45 to 295 s each on 16 vCPUs (AMD EPYC, Intel Xeon).", "optB88-vdW single point, with a search for lower electronic states, 2 runs (120 to 126 atoms): 45 to 108 s each on 16 vCPUs (AMD EPYC).", "HSE06-D3(BJ) single point, with a search for lower electronic states (120 atoms): 27 s on one H100.", "rev-vdW-DF2 single points on 3 structures in the DFT code, with a search for lower electronic states (126 atoms): 312 s on 16 vCPUs (AMD EPYC).", "optB88-vdW single points on 3 structures in the DFT code, with a search for lower electronic states (126 atoms): 666 s on 16 vCPUs (Intel Xeon).", "HSE06-D3(BJ) single points on 3 structures in the DFT code, with a search for lower electronic states (126 atoms): 2,300 s on 16 vCPUs (AMD EPYC).", "rev-vdW-DF2 single points on 5 structures in the DFT code, with a search for lower electronic states (126 atoms): 492 s on 16 vCPUs (AMD EPYC).", "optB88-vdW single points on 5 structures in the DFT code, with a search for lower electronic states (126 atoms): 1,688 s on 16 vCPUs (Intel Xeon).", "HSE06-D3(BJ) single points on 5 structures in the DFT code, with a search for lower electronic states (126 atoms): 13,456 s on 16 vCPUs (Intel Xeon).", "r²SCAN+rVV10 force constants by finite differences in the DFT code, 5 runs (120 to 126 atoms): 203 to 5,469 s each on 16 vCPUs (AMD EPYC, Intel Xeon).", "r²SCAN+rVV10 force constants by finite differences in the DFT code (6 atoms): 155 s on 8 vCPUs (AMD EPYC).", "HSE06-D3(BJ) single point, with a search for lower electronic states (126 atoms): 691 s on 16 vCPUs (AMD EPYC)."]}